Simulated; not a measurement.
{"formula": "YAgMgF6", "space_group": "P4_2nm", "property": "point defect", "of": {"defect": "Ag vacancy"}, "method": {"name": "r²SCAN supercell at one k-point, searched from several starting structures in PBEsol, corrected for its size, and set against HSE06's band edges", "program": "VASP 6.6.1, with our DFT code for the band edges and the permittivity, and pydefect 0.10.1 for the correction"}, "notes": ["Charges from +1 to −1 were calculated, in a supercell of 72 atoms whose images lie 10.2 Å apart. There, at one mean-value k-point, away from Γ, VASP relaxed six defect structures with PBEsol, and then, with r²SCAN, the best at each charge that the defect held. A relaxation stops, often at its first step in the second functional, once it is predicted to gain under 4 meV more in the first or 8 meV in the second, and that gain is counted. One that runs out of steps may have up to 50 meV left. The size correction (after Kumagai and Oba) uses a static permittivity of 6.0 to 7.1 by axis.", "The remaining notes are on the crystal's structure and ground state.", "r²SCAN puts Cu's and Ag's filled d levels too high, so such a compound's gap is typically 1 to 2 eV too narrow, and can close."], "caution": "Some of these results are doubtful; see the notes after them.", "structure": {"cell": {"a": 5.111, "c": 10.054}, "sites": [["Ag", "2a", 0, 0, 0], ["Y", "2a", 0, 0, 0.3283], ["Mg", "2a", 0, 0, 0.6669], ["F", "4c", 0.1736, 0.1736, 0.5092], ["F", "4c", 0.2011, 0.2011, 0.8031], ["F", "4c", 0.2267, 0.2267, 0.1856]], "relaxed_in": "r²SCAN", "starting_structure": "a calculated one from the Alexandria database"}, "values": {"stable_charges": null, "transition_levels": null, "formation_energy_with_fermi_level_at_valence_band_top_eV": null, "formation_energy_with_fermi_level_in_mid_gap_eV": null}, "ground_state": {"method": "r²SCAN", "program": "our DFT code", "energy_above_hull_meV_per_atom": 92, "magnetic_order": "none"}, "notes_on_the_results": {"notes": ["The band edges are HSE06's, by our DFT code, 4.9 eV apart. Aligned by the mean electrostatic potential, HSE06's valence-band top lies 1.09 eV below r²SCAN's, and its conduction-band bottom 0.52 eV above r²SCAN's, whose gap is 3.31 eV with the supercell's settings. Unless it is said below, a deep level stays put while those edges move, so its depth changes by that edge's shift.", "The defect's levels aren't settled, since at a charge of +1 and 0 a run didn't finish or didn't settle.", "The study goes on without counting those runs of the defect, so none of the numbers below is settled. That leaves no calculated state at a charge of +1, though one there may be stable. It may lie far lower, so any formation energy below may be far too high, and any charge beyond those that were calculated is a guess. As the Fermi level rises through the gap, the defect's charge goes from 0 to −1. (0/−1) lies 2.16 eV above the valence-band top and 2.77 eV below the conduction-band bottom: its hole traps itself on a single Ag (one with 6 F neighbours). That comes from the closed shell's own orbital, counted from the band edge, which avoids the self-interaction that spreads such a carrier. This level moves with that edge, so HSE06's shift is no part of its depth.", "At a charge of −1, its 6 nearest F (at first 2.36 to 2.48 Å away) move about 0.05 Å outwards. At a charge of 0 the defect has the trapped hole. 82% of its orbital is on one Ag. The Ag's 6 bonds to F, of 2.34 to 2.51 Å, shorten by between 0.16 and 0.22 Å.", "Formation energy, not settled: −1.06 eV with the Fermi level in mid-gap (−0.75 eV at the valence-band top and −3.53 eV at the conduction-band bottom), under the conditions of growth that favour the defect most, with a chemical potential, counted from the element at 0 K, of −0.76 eV for Ag, in equilibrium with solid YAgF₄ (structure by analogy), solid AgF₂ from the Materials Project and solid YF₃ from the Materials Project. Under the conditions that favour it least, it costs 0.59 eV more. Where the energy is below zero, the defect would form until it had moved the Fermi level. These energies put the crystal 92 meV per atom above its competing phases of other formulas, so it is taken as level with them, which narrows the chemical potentials' range or fixes them.", "At a charge of 0 the defect can capture an electron from the conduction-band bottom, which frees 2.77 eV. Its luminescence isn't settled, since its levels aren't, so these numbers are only for information. The atoms then move, by 3.0 amu^½ Å in mass-weighted distance, and give 1.80 eV to phonons, so the emission peaks at 0.97 eV. Of that relaxation, 0.61 eV is the correction for the cell's size, mostly for the ions' polarisation beyond it. The motion and its forces are only those within the cell. By the forces that set off that motion, the phonons' mean energy is 51 meV, and so the Huang–Rhys factor is 35. That makes the band 0.71 eV wide at half its height in the cold, and 0.82 eV at 300 K. The two states' parabolas cross 0.13 eV up, which is the classical barrier to capture without light. Any error in HSE06's gap passes into these energies.", "At a charge of +1 and 0 at least one starting structure didn't settle, or rearranged the whole cell, and is left out."], "on_the_method": {"known_error": "This sort of defect wasn't checked systematically, but donors' levels deeper than 0.1 eV were 0.4 eV from measured ones on average, and anion vacancies' 0.6 eV; formation energies were 0.5 eV off for Schottky and Frenkel pairs, nearly all in halides, and a like calculation of neutral oxygen vacancies was 0.8 eV off."}}, "run_times": {"this_property": ["Our DFT code, r²SCAN single point (18 atoms, 75 k-points): 9 s on 4 vCPUs (Intel Xeon).", "Our DFT code, HSE06 single point with band energies (18 atoms, 18 k-points, bands at 1 k-point): 32 s on 16 vCPUs (AMD EPYC).", "Our DFT code, r²SCAN single point with band energies (18 atoms, 64 k-points, bands at 4 k-points): 12 s on 4 vCPUs (Intel Xeon).", "Our DFT code, r²SCAN DFPT Γ-point phonons, permittivity and Born charges with their ground state (18 atoms, 75 k-points, further k-points of its own for the field's response): 54 s on 16 vCPUs (AMD EPYC).", "pydefect, finite-size charge corrections, 10 runs: 2 to 3 s each on 4 vCPUs, summing to 23 s.", "Its runs, timed or not, include those on the perfect crystal, and any on an element, but not those behind its hull of competing phases."]}}